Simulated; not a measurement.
{"formula": "Sr6ZnIn", "space_group": "I4/mmm", "property": "plasma frequency and Fermi velocity", "method": {"name": "r²SCAN", "program": "The DFT code and BoltzTraP2 26.3.1", "known_error": "In our tests on 28 metals, its plasma frequencies missed the measured ones by 13% in the median and were mostly too high, most of all in the magnets Fe and FeSn, at 1.7 and 2.6 times the measured."}, "notes": ["BoltzTraP2 interpolated the bands from 161 irreducible k-points. The sums over the Fermi surface are at 300 K, without spin–orbit coupling. The plasma frequency is Drude's, unscreened. All electrons are taken to have one mean free path λ, which isn't calculated. Correlations that make electrons heavier are left out.", "These are the figures of the magnetic order that is given, and can change much with that order."], "structure": {"cell": {"a": 5.783, "c": 20.877}, "sites": [["Sr", "4e", 0, 0, 0.2514], ["Sr", "8g", 0, 0.5, 0.0905], ["Zn", "2a", 0, 0, 0], ["In", "2b", 0, 0, 0.5]], "relaxed_in": "r²SCAN", "starting_structure": "a calculated one from the Alexandria database"}, "values": {"plasma_frequency_eV": 2.09, "rms_fermi_velocity_1e5_m_per_s": 3.77, "resistivity_times_mean_free_path_1e-16_ohm_m2": 46.1, "lowest_plasma_frequency_eV": 1.75, "highest_plasma_frequency_eV": 2.63, "resistivity_times_mean_free_path_along_best_axis_1e-16_ohm_m2": 32.8, "resistivity_times_mean_free_path_along_worst_axis_1e-16_ohm_m2": 57.9}, "ground_state": {"method": "r²SCAN", "program": "dft", "energy_above_hull_meV_per_atom": null, "magnetic_order": "antiferromagnetic", "kind_of_order_is_decided_in_this_method": false}, "notes_on_the_results": {"notes": ["The plasma frequency is 1.75 eV in the ab plane and 2.63 along c, with a root mean square of 2.09. On their own k-mesh, these sums have 0.51 states per eV and atom at the Fermi level.", "The resistivity times λ is 57.9 × 10⁻¹⁶ Ω m² in the ab plane and 32.8 along c, with a harmonic mean of 46.1.", "The remaining notes are on the crystal's structure and ground state.", "The magnetic order is undecided, since the lowest states are too close to rank with confidence. The spin density's absolute value adds up to 2.08 μB per formula unit, and the moments within atomic spheres, without their signs, to 0.09. Before it's relaxed, this state lies 6.1 meV per atom below the one without spin. Another pattern of the spins is too close in energy to rank, so the pattern is in doubt, and with it the bands near the Fermi level. DFT often gives a metal weak moments that the real one lacks, so this one's may not be real.", "The energy above the hull has no value, since the competing phases weren't searched for spins that no one atom holds, which could lower them too."]}, "run_times": {"this_property": ["r²SCAN single point with band energies, 5 runs (8 atoms, 243 k-points, spin-polarised): from 2.5 min (bands at 30 k-points) to 5.5 min (bands at 320 k-points) on 4 vCPUs (Intel Xeon), summing to 18 min.", "BoltzTraP2, band interpolation and Boltzmann transport, 3 runs (8 atoms, 12 bands): from 4 s (30 irreducible k-points) to 5 s (65 irreducible k-points) on 4 vCPUs (AMD EPYC), summing to 13 s.", "Together these used 72 vCPU-minutes."]}}